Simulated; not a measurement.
{"material": "amorphous Nb₂O₅ on 4H-SiC", "family": "amorphous insulators on GaN and silicon carbide", "design": {"channel": "4H-SiC", "host": "Nb", "guest": null, "share": 0.4, "nitrogen": 0}, "what": "one cell of amorphous Nb₂O₅", "formula": "Nb28O70", "method": "Quenched from the melt with the learned potential PET-MAD, which also gave the vibrations, and relaxed with its cell in r²SCAN (our DFT code). The gap with vibrations is from one snapshot, so its difference from the gap at rest is noisy. A gap is at Γ. It passes over one filled level for every 20 anions, and up to as many empty ones that are spread over fewer than ten atoms. The number of empty levels that are passed over is 0 in r²SCAN, 0 in HSE06, and in dielectric-dependent PBE0 0 at rest and 1 in the snapshot. So those four gaps may not all end on the same level. With no empty level passed over in each, and the same filled ones, the gaps would be 3.42, 4.43, 5.14 and 4.81 eV. Our DFT code is version 0.2.0, and VASP is version 6.6.1, in our patched build r10. PET-MAD gives forces in two ways, as the gradient of its energy and by a quicker direct prediction, which needn't agree with it. This cell was quenched with the gradient, and the glasses in the method's own check against measurements with the direct forces. The optical permittivity is from r²SCAN in VASP.", "check_against_measurements": {"summary": "Barriers for holes were compared with 18 photoemission values from three groups, mostly of simple oxides on GaN. A change of insulator within one group's values was 0.63 eV off, against 1.03 eV for predicting no change, but among the metal oxides alone it was hardly better than predicting no change. Barriers for electrons failed the same check (1.6 eV off, no better than no change), and oxynitrides, the interface's own dipole and the other properties are unchecked.", "properties": {"barrier for holes": {"bar": "missed, with an error in a change of 0.63 eV, where 0.5 was allowed and predicting no change gives 1.03", "least_change_taken_as_resolved": "0.65 eV"}}, "failed": {"barrier for electrons": "an error in a change of 1.63 eV, against a bar of 0.50 and 1.60 for predicting no change"}}, "known_limit": "Against 12 measured cases on GaN and SiC, ten of this method's conduction edges were within about 0.8 eV, as often high as low. MgO's was about 3 eV too low, and that of an oxide of Al and Ti 1.5 eV too high. So a change in the barrier for electrons between insulators was no better than predicting none.", "caveats": ["By our own rule, a cell is partly crystallised if its cations' strongest Bragg peak is over half a perfect crystal's. Glassy ones have 0.15 to 0.4 of it, and some lie between.", "The hybrid's gaps of these glasses can miss those of real films by about 2 eV either way. Silica's is 9.9 eV against a measured 8.9 (Afanas'ev and Stesmans, 2000), and MgO's barriers on GaN are 2.3 eV for holes and 0.1 for electrons, against a measured 1.2 and 2.8 (Supardan and colleagues, 2019)."], "quench_ps": 13.8, "partly_crystallised": false, "density_g_cm3": 3.837, "optical_permittivity_zz": 4.098, "gap_ev": {"r2scan": 3.425, "hse06": 4.428, "dielectric_dependent_pbe0": 5.135, "dielectric_dependent_pbe0_with_vibrations": 4.952}, "cations": {"Nb": {"anions_around": 5.429, "median_bond_angstrom": 1.95}}, "largest_force_left_ev_angstrom": 0.028, "structure_from_learned_potential": {"lattice_angstrom": [[11.933, 0.0, 0.0], [0.0, 11.933, 0.0], [0.0, 0.0, 11.933]], "sites_fractional": [["O", 0.0771, 0.844, 0.1636], ["Nb", 0.5156, 0.1089, 0.5191], ["Nb", 0.8739, 0.3773, 0.7007], ["Nb", 0.7302, 0.2724, 0.4478], ["O", 0.3011, 0.2366, 0.8679], ["O", 0.9698, 0.6804, 0.6296], ["O", 0.7537, 0.8871, 0.9068], ["Nb", 0.0358, 0.8657, 0.3243], ["Nb", 0.264, 0.1554, 0.0036], ["O", 0.6601, 0.1742, 0.576], ["O", 0.3925, 0.9443, 0.1986], ["O", 0.796, 0.764, 0.1037], ["Nb", 0.3803, 0.7127, 0.5195], ["Nb", 0.5022, 0.3715, 0.1601], ["O", 0.8825, 0.8807, 0.2838], ["O", 0.9892, 0.665, 0.0407], ["O", 0.1909, 0.0113, 0.0027], ["O", 0.5297, 0.2343, 0.192], ["Nb", 0.7793, 0.0396, 0.9663], ["O", 0.1655, 0.3064, 0.3537], ["Nb", 0.6617, 0.8598, 0.5543], ["Nb", 0.5065, 0.9762, 0.0844], ["O", 0.1649, 0.0999, 0.736], ["O", 0.7558, 0.1698, 0.3516], ["O", 0.6931, 0.6659, 0.2828], ["O", 0.008, 0.3031, 0.7524], ["O", 0.3923, 0.6448, 0.6659], ["O", 0.3805, 0.1638, 0.5637], ["O", 0.2426, 0.194, 0.1514], ["Nb", 0.8717, 0.8002, 0.9648], ["O", 0.1184, 0.8727, 0.6687], ["O", 0.0229, 0.9105, 0.4856], ["Nb", 0.9864, 0.5306, 0.1057], ["O", 0.2061, 0.4165, 0.8057], ["O", 0.0268, 0.8422, 0.9158], ["O", 0.7706, 0.083, 0.8129], ["Nb", 0.3336, 0.9766, 0.3386], ["O", 0.5295, 0.7661, 0.5471], ["O", 0.2631, 0.7799, 0.0074], ["O", 0.2151, 0.7001, 0.5486], ["O", 0.1006, 0.2, 0.9326], ["Nb", 0.7368, 0.8159, 0.2448], ["O", 0.3488, 0.8542, 0.4388], ["O", 0.8936, 0.9633, 0.038], ["O", 0.8737, 0.4956, 0.8009], ["Nb", 0.4782, 0.4357, 0.4512], ["O", 0.8348, 0.4976, 0.5976], ["O", 0.8518, 0.2591, 0.5575], ["Nb", 0.1363, 0.8659, 0.0225], ["O", 0.4441, 0.4427, 0.8032], ["O", 0.3454, 0.3942, 0.2244], ["O", 0.6399, 0.0557, 0.036], ["O", 0.1928, 0.2888, 0.6149], ["O", 0.5362, 0.4856, 0.5838], ["O", 0.8536, 0.1862, 0.003], ["O", 0.4737, 0.6496, 0.1118], ["O", 0.7588, 0.9842, 0.6041], ["O", 0.4908, 0.0351, 0.3873], ["Nb", 0.5085, 0.5632, 0.7363], ["O", 0.4049, 0.5945, 0.4291], ["O", 0.9475, 0.0821, 0.6571], ["O", 0.3146, 0.5692, 0.9582], ["O", 0.0335, 0.2748, 0.1571], ["O", 0.4068, 0.0867, 0.02], ["Nb", 0.7925, 0.125, 0.6642], ["Nb", 0.3196, 0.4203, 0.9201], ["Nb", 0.7078, 0.5095, 0.2546], ["O", 0.3055, 0.1319, 0.3591], ["O", 0.055, 0.7284, 0.3867], ["Nb", 0.247, 0.2307, 0.4697], ["O", 0.7502, 0.7527, 0.6254], ["O", 0.6686, 0.5792, 0.7381], ["Nb", 0.8175, 0.6213, 0.7045], ["O", 0.1501, 0.1019, 0.5076], ["Nb", 0.1993, 0.349, 0.203], ["O", 0.1769, 0.9493, 0.3203], ["Nb", 0.0742, 0.7636, 0.5578], ["O", 0.1169, 0.4922, 0.1858], ["O", 0.6991, 0.8569, 0.4066], ["Nb", 0.9858, 0.2665, 0.0152], ["O", 0.8615, 0.5265, 0.1984], ["O", 0.6546, 0.4401, 0.1272], ["O", 0.4817, 0.8609, 0.9925], ["O", 0.7654, 0.2839, 0.7488], ["O", 0.4444, 0.3669, 0.0142], ["O", 0.5028, 0.6608, 0.8665], ["O", 0.5597, 0.2918, 0.4442], ["O", 0.8533, 0.7041, 0.8437], ["O", 0.5467, 0.4702, 0.304], ["O", 0.5458, 0.98, 0.5996], ["Nb", 0.0874, 0.0243, 0.6267], ["Nb", 0.163, 0.2689, 0.7639], ["Nb", 0.4124, 0.6997, 0.9912], ["O", 0.9649, 0.4229, 0.9918], ["O", 0.2206, 0.3606, 0.0316], ["O", 0.6218, 0.9001, 0.1894], ["O", 0.3444, 0.3667, 0.4714], ["O", 0.7534, 0.4155, 0.3713]]}, "structure_after_r2scan": {"lattice_angstrom": [[11.873, -0.08, 0.275], [-0.08, 11.059, 0.286], [0.275, 0.286, 12.28]], "sites_fractional": [["O", 0.0733, 0.8436, 0.1835], ["Nb", 0.522, 0.1256, 0.5197], ["Nb", 0.8678, 0.3362, 0.7299], ["Nb", 0.733, 0.3388, 0.5022], ["O", 0.3005, 0.235, 0.8602], ["O", 0.9705, 0.6397, 0.6257], ["O", 0.7313, 0.8616, 0.9499], ["Nb", 0.0384, 0.8744, 0.3375], ["Nb", 0.253, 0.1617, 0.0049], ["O", 0.6639, 0.1936, 0.5982], ["O", 0.4116, 0.9645, 0.2151], ["O", 0.8471, 0.8236, 0.1128], ["Nb", 0.3756, 0.7207, 0.5259], ["Nb", 0.5047, 0.3639, 0.1444], ["O", 0.8858, 0.9132, 0.3058], ["O", 0.9216, 0.6206, 0.0411], ["O", 0.1783, 0.0064, 0.9983], ["O", 0.5265, 0.2025, 0.1628], ["Nb", 0.7692, 0.0213, 0.9086], ["O", 0.1576, 0.3242, 0.356], ["Nb", 0.6627, 0.8457, 0.5347], ["Nb", 0.5263, 0.0267, 0.0902], ["O", 0.1631, 0.096, 0.736], ["O", 0.8004, 0.2867, 0.3889], ["O", 0.6971, 0.6823, 0.228], ["O", 0.0192, 0.3142, 0.7436], ["O", 0.3569, 0.6635, 0.6747], ["O", 0.3782, 0.1596, 0.5585], ["O", 0.2086, 0.1751, 0.1575], ["Nb", 0.8843, 0.7865, 0.9571], ["O", 0.1295, 0.844, 0.6635], ["O", 0.0303, 0.9056, 0.497], ["Nb", 0.9542, 0.481, 0.1151], ["O", 0.2059, 0.4338, 0.8121], ["O", 0.0574, 0.7811, 0.955], ["O", 0.7279, 0.9956, 0.7613], ["Nb", 0.3457, 0.9965, 0.3449], ["O", 0.5355, 0.7406, 0.5828], ["O", 0.2888, 0.7772, 0.0612], ["O", 0.2148, 0.675, 0.5204], ["O", 0.0891, 0.2078, 0.9289], ["Nb", 0.7546, 0.8517, 0.2356], ["O", 0.3608, 0.8793, 0.4698], ["O", 0.9201, 0.9476, 0.9032], ["O", 0.8514, 0.4795, 0.8039], ["Nb", 0.4938, 0.4602, 0.4484], ["O", 0.7981, 0.4562, 0.6136], ["O", 0.8606, 0.2478, 0.5921], ["Nb", 0.1511, 0.8475, 0.0496], ["O", 0.4479, 0.4635, 0.8011], ["O", 0.3406, 0.3838, 0.2049], ["O", 0.633, 0.081, 0.9807], ["O", 0.2123, 0.3081, 0.6176], ["O", 0.5176, 0.4982, 0.5897], ["O", 0.849, 0.1168, 0.0234], ["O", 0.5013, 0.6179, 0.0868], ["O", 0.7808, 0.9865, 0.5257], ["O", 0.5043, 0.0567, 0.3905], ["Nb", 0.4976, 0.6047, 0.7273], ["O", 0.4301, 0.6256, 0.418], ["O", 0.945, 0.0429, 0.6711], ["O", 0.3191, 0.5874, 0.9567], ["O", 0.0107, 0.2794, 0.1543], ["O", 0.3948, 0.1018, 0.0237], ["Nb", 0.7895, 0.0845, 0.6381], ["Nb", 0.3245, 0.4361, 0.9122], ["Nb", 0.6917, 0.5176, 0.2558], ["O", 0.3136, 0.1598, 0.3545], ["O", 0.0393, 0.719, 0.3924], ["Nb", 0.2438, 0.2515, 0.4684], ["O", 0.7701, 0.7499, 0.5998], ["O", 0.6596, 0.6025, 0.7367], ["Nb", 0.8133, 0.6145, 0.706], ["O", 0.1485, 0.1124, 0.5153], ["Nb", 0.1922, 0.3413, 0.1982], ["O", 0.1902, 0.9452, 0.3332], ["Nb", 0.0751, 0.7397, 0.5538], ["O", 0.1043, 0.489, 0.1611], ["O", 0.6751, 0.8296, 0.388], ["Nb", 0.9638, 0.2298, 0.0222], ["O", 0.8517, 0.4818, 0.2345], ["O", 0.6606, 0.4269, 0.1319], ["O", 0.4985, 0.879, 0.0288], ["O", 0.8045, 0.2042, 0.809], ["O", 0.4525, 0.3752, 0.0069], ["O", 0.4917, 0.7054, 0.851], ["O", 0.5682, 0.2977, 0.4595], ["O", 0.8549, 0.7125, 0.8248], ["O", 0.5305, 0.4631, 0.2842], ["O", 0.5703, 0.9777, 0.5907], ["Nb", 0.092, 0.0101, 0.6336], ["Nb", 0.1741, 0.275, 0.7631], ["Nb", 0.4357, 0.7183, 0.9991], ["O", 0.9088, 0.3847, 0.9951], ["O", 0.231, 0.3464, 0.0278], ["O", 0.655, 0.9618, 0.1826], ["O", 0.3553, 0.3841, 0.4539], ["O", 0.6818, 0.4945, 0.4157]]}, "run_times": ["r²SCAN and HSE06 on the channel's crystal in our DFT code (8 atoms): 8 s on 16 vCPUs (Intel Xeon).", "melt and quench of the insulator on the channel with PET-MAD, 10 runs (271 atoms): 663 to 1,273 s each on 16 vCPUs (AMD EPYC, Intel Xeon).", "r²SCAN relaxation of the stack in our DFT code, 10 runs (367 atoms): 228 to 812 s each on 16 vCPUs (AMD EPYC).", "melt, quench and vibrations of the glass with PET-MAD, on its energy's gradient, 6 runs (98 atoms): 4,310 to 4,607 s each on 4 vCPUs (AMD EPYC).", "r²SCAN relaxation of the glass in our DFT code, 6 runs (98 atoms): 197 to 496 s each on 16 vCPUs (AMD EPYC, Intel Xeon).", "levels of the glass in our DFT code, once with HSE06 and twice with dielectric-dependent PBE0, 6 runs (98 atoms): 250 to 551 s each on 16 vCPUs (AMD EPYC, Intel Xeon)."]}